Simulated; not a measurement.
{"formula": "CeCrS3", "space_group": "Pnma", "property": "band gap", "method": {"name": "HSE06, without phonons or spin–orbit coupling", "program": "dft", "known_error": "In our tests on 44 magnetic insulators of 3d metals, HSE06 missed the measured gap, mostly an edge of absorption, by 0.7 eV on average, and was usually too wide."}, "notes": ["HSE06 can open a false gap in a magnetic chalcogenide, pnictide or intermetallic compound of V, Cr, Fe, Co or Ni that is really a metal, or make a real gap far too wide: in one of our tests three times the measured one.", "The remaining notes are on the crystal's structure and ground state.", "The measured crystal that matches it was made under high pressure, and may be only metastable at normal pressure.", "r²SCAN leaves the 4f electron of trivalent Ce at the Fermi level, which can make an insulator a metal. A partly filled 4f shell has several states in r²SCAN, and a calculation can end in one that is up to 0.1 eV per atom above the lowest.", "r²SCAN can choose the wrong magnetic order, or give one to a crystal that really has none."], "values": {"band_gap_eV": 0.99, "gap_type": "direct", "valence_top_at": "Γ", "conduction_bottom_at": "Γ", "least_direct_gap_eV": 0.99}, "structure": {"cell": {"a": 7.794, "b": 3.782, "c": 13.158}, "sites": [["Ce", "4c", 0.0878, 0.25, 0.1709], ["Cr", "4c", 0.3447, 0.25, 0.9478], ["S", "4c", 0.1966, 0.25, 0.789], ["S", "4c", 0.3355, 0.25, 0.505], ["S", "4c", 0.4834, 0.25, 0.1087]], "relaxed_in": "r²SCAN", "starting_structure": "a calculated one from the Materials Project"}, "ground_state": {"method": "r²SCAN", "program": "dft", "energy_above_hull_meV_per_atom": 0, "band_gap_eV": 0.26, "magnetic_order": "ferrimagnetic"}, "notes_on_the_results": {"notes": ["Both edges belong to the majority spin."]}, "run_times": {"this_property": ["HSE06 single point with band energies, with its SCF unconverged, 2 runs (20 atoms, 24 k-points, spin-polarised): 2.1 min (bands at 4 k-points) and 2.5 min (bands at 8 k-points) on 16 vCPUs (AMD EPYC).", "HSE06 single point with band energies, 3 runs (20 atoms, 24 k-points, spin-polarised): from 31 min (bands at 4 k-points) to 89 min (bands at 8 k-points) on 16 vCPUs (AMD EPYC), summing to 3.3 h.", "PBEsol+U single point, with its SCF unconverged (20 atoms, 8 k-points, spin-polarised): 2.5 min on 16 vCPUs (AMD EPYC).", "PBEsol+U single point, 6 runs (20 atoms, 8 k-points, spin-polarised): 33 s to 8.0 min each on 4 vCPUs (AMD EPYC), summing to 12 min.", "PBEsol+U search for the lowest filling of the orbitals (20 atoms, 8 k-points, spin-polarised, light settings): 2.9 min on 4 vCPUs (AMD EPYC).", "Together these used 56 vCPU-hours."]}}